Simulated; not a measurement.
{"material": "amorphous SiO₂/largely crystalline HfO₂ with an oxide layer of 75% Ta and 25% Dy", "family": "dipole layers between amorphous silica and largely crystalline hafnia", "design": {"dopant": "Dy", "codopant": "Ta", "share": 75}, "added_cations_1e14_per_cm2": {"Dy": 1.81, "Ta": 5.44}, "method": "Learned potentials made this structure. NEP89 quenched the two films, and PET-MAD relaxed them, and then, with every mass set to 25 u, melted the middle of the stack at 5000 K, held it at 3200 K for 4.5 ps, cooled it to 1400 K in 9 ps and then to 100 K, and relaxed it. r²SCAN in our DFT code at 500 eV (PAW, Γ point, dipole correction) then relaxed it for up to 12 steps, towards 0.12 eV/Å. Atoms tagged 0 stayed where the potentials put them, and those tagged 2 moved as one body. The undoped stacks' and crystalline oxides' values were calculated beforehand in our DFT code, with the same PAW files. A threshold shift is the vacuum step of a blank, which is the same stack with a layer of HfO₂, less this stack's. The learned potential is poor for open 4f shells, so it melted Y in place of Dy, and only the DFT relaxation tells the two apart. There Dy is trivalent, with its 4f electrons held in the core, so their levels are left out of the gap.", "check_against_measurements": "This method missed its check: for six elements, differences between mean shifts were 0.32 V off, where 0.25 was allowed and predicting no change gives 0.44. That supports a large change's direction, and not its size. The other quantities are unchecked. Measured with Dy alone, in other stacks: about −0.25 V from a 1 nm cap, of which an unknown share reached the interface (Van Elshocht et al., Journal of Vacuum Science and Technology B 27, 209, 2009).", "limits": "There is no silicon channel, gate metal or fixed charge, and the layer was put at the interface by hand. The potentials have no explicit long-range electrostatics. PET-MAD's energies favour large dipoles more than r²SCAN's do, so it probably exaggerates differences between layers. The slab's free faces can set its gap. The melt's height is fixed by an assumed volume for each oxide, which the added thickness mostly repeats.", "note": "This is one small glass. Its step scatters from glass to glass by 0.6 to 1.2 V, depending on the layer, so only the mean of many is a prediction. A state's shares are as our DFT code divides it among the atoms, and another division would give other shares.", "caution": "Some of these results are doubtful; see the notes after them.", "zero_of_the_shifts": "The blank only adds HfO₂ to HfO₂, which should shift nothing, yet its vacuum step lies 0.26 ± 0.05 V from that of the stack with no layer, for an unknown cause. So the zero of these shifts is unsure by about that much, and those from the blank were mostly more negative than the measured ones. This layer's mean shift is negative from the blank and positive from the stack with no layer, so the calculation doesn't show which way it moves a threshold.", "threshold_shift_of_all_cells_V": {"mean": -0.129, "standard_error": 0.079, "cells": 127, "mean_from_the_stack_with_no_layer": 0.136}, "r2SCAN": {"vacuum_step_hafnia_less_silica_eV": -0.776, "slab_gap_eV": 4.087, "highest_filled_state_shares": {"O": 0.95, "Si": 0.0, "Hf": 0.04, "Ta": 0.0, "Dy": 0.0}, "lowest_empty_state_shares": {"O": 0.35, "Si": 0.01, "Hf": 0.11, "Ta": 0.53, "Dy": 0.0}, "threshold_shift_V": 0.042, "largest_force_left_eV_per_angstrom": 0.113, "dopants": {"Dy": {"effective_coordination_number": 5.03, "oxygen_bond_angstrom": 2.228, "share_of_its_oxygens_on_Si": 0.22, "share_of_its_oxygens_on_Hf": 0.33}, "Ta": {"effective_coordination_number": 4.82, "oxygen_bond_angstrom": 1.926, "share_of_its_oxygens_on_Si": 0.21, "share_of_its_oxygens_on_Hf": 0.66}}, "Si_O_Si_bridges": 44, "oxygens_on_one_Si": 8, "O_O_bonds": 0}, "structure_from_the_learned_potentials": {"cell_angstrom": [10.5, 10.5, 30.0], "elements": "O O Si O O O O O O O Si O O O Si Si O O Si Si O O Si Si O O Si O Si Si O Si Si Si Si Si O Si Si O Si O Si O O O O O Si O O O O O O Si O O O O O O O Si O O Si O O O O O O Hf Hf Hf O O O Hf O O O O O Hf O O O Hf Hf Hf O O O Hf O O O O O Hf O O O O O O O Hf O O O O Hf O Hf O O Hf Hf O O O Hf O O O O O Hf O Hf Hf Hf Hf O Hf O O O Hf O Hf O O O Ta O O Ta Dy O O O O O O O O Dy Ta Ta Ta O O O Ta O O", "tags": "10100010110100101111011010000011100011111111101011110000100000100001011122112221211122111112122221211212212122121111121221112222222111121112222111111111111111111111111111", "positions_angstrom": [[8.47, 8.827, 10.177], [10.096, 2.97, 6.261], [1.154, 9.854, 11.64], [10.276, 7.886, 8.384], [8.275, 9.634, 7.74], [0.673, 5.413, 7.502], [8.13, 4.61, 10.638], [6.567, 9.819, 5.596], [1.064, 6.318, 9.961], [1.341, 0.561, 12.729], [7.968, 6.648, 6.61], [6.243, 6.039, 13.376], [10.433, 0.871, 7.805], [6.603, 4.826, 8.602], [6.354, 7.168, 12.269], [10.237, 1.318, 6.25], [2.724, 5.363, 14.606], [7.804, 10.492, 12.061], [3.775, 6.077, 15.649], [2.234, 5.522, 10.738], [8.426, 7.992, 5.754], [3.472, 2.252, 11.171], [4.769, 2.987, 11.823], [3.906, 7.888, 8.16], [3.456, 6.502, 11.078], [9.047, 0.356, 5.626], [1.273, 0.52, 8.636], [5.052, 3.951, 6.78], [8.095, 9.594, 6.128], [8.754, 8.41, 8.692], [5.53, 4.058, 10.892], [3.77, 8.088, 11.177], [3.03, 2.759, 9.706], [2.573, 0.771, 6.096], [4.541, 2.48, 7.231], [5.128, 10.182, 6.261], [2.453, 8.871, 11.75], [7.422, 1.524, 11.685], [8.61, 9.098, 11.744], [7.763, 7.995, 12.544], [6.63, 5.044, 10.214], [5.084, 8.228, 12.123], [2.537, 4.285, 13.437], [2.715, 4.338, 9.748], [1.75, 4.946, 12.165], [2.347, 10.496, 7.532], [4.052, 3.802, 13.031], [4.578, 6.407, 8.011], [9.022, 3.361, 10.142], [8.008, 2.04, 10.266], [6.421, 6.541, 10.746], [5.853, 1.783, 12.059], [7.896, 7.128, 8.179], [5.435, 1.147, 6.943], [3.135, 2.264, 6.435], [9.962, 4.317, 7.223], [2.898, 9.946, 14.886], [4.354, 2.448, 8.837], [2.32, 7.533, 7.921], [6.473, 6.124, 6.252], [8.878, 5.3, 6.5], [1.109, 0.936, 5.415], [4.061, 8.553, 9.638], [0.96, 6.769, 8.396], [9.624, 3.639, 8.67], [4.681, 8.892, 7.146], [5.628, 5.337, 7.403], [1.76, 1.981, 9.155], [3.78, 10.468, 5.337], [10.201, 9.185, 12.069], [3.457, 2.135, 14.878], [1.033, 10.194, 10.018], [5.834, 5.625, 22.653], [7.089, 2.123, 24.234], [7.43, 1.084, 14.814], [6.094, 2.092, 20.604], [8.557, 5.627, 22.839], [5.835, 2.124, 22.652], [5.797, 0.374, 24.609], [3.542, 7.48, 19.158], [5.795, 7.38, 24.608], [2.373, 1.608, 19.666], [4.85, 2.216, 18.999], [9.851, 3.923, 20.934], [0.542, 3.876, 24.6], [9.673, 7.376, 23.127], [0.176, 9.89, 18.602], [10.267, 7.333, 21.03], [7.139, 3.787, 20.341], [0.531, 2.086, 20.469], [9.558, 9.293, 17.193], [7.091, 9.122, 24.234], [7.36, 0.601, 20.361], [3.309, 2.126, 22.848], [5.837, 9.121, 22.651], [9.672, 3.876, 23.126], [0.543, 0.375, 24.601], [9.127, 4.833, 13.689], [8.559, 9.125, 22.84], [4.661, 3.902, 20.964], [7.686, 5.839, 19.023], [4.421, 7.378, 23.138], [10.404, 5.318, 18.783], [8.238, 7.374, 24.657], [2.984, 3.876, 24.66], [3.386, 8.92, 17.634], [5.796, 3.878, 24.609], [10.175, 2.484, 18.709], [8.236, 3.876, 24.653], [1.834, 9.124, 24.234], [2.824, 5.495, 19.702], [0.542, 7.376, 24.601], [4.77, 0.417, 20.997], [8.578, 0.126, 16.106], [6.139, 5.874, 20.536], [10.24, 0.322, 21.031], [8.71, 4.132, 19.109], [0.585, 5.62, 22.644], [8.131, 2.254, 12.957], [1.835, 5.623, 24.233], [7.09, 5.626, 24.234], [2.608, 9.232, 20.124], [8.471, 3.624, 17.199], [7.714, 6.415, 16.322], [9.672, 0.376, 23.128], [3.307, 9.128, 22.848], [2.983, 0.376, 24.663], [3.308, 5.627, 22.847], [0.582, 2.124, 22.646], [8.238, 0.374, 24.656], [4.423, 0.376, 23.14], [7.165, 7.507, 20.879], [3.797, 0.095, 19.026], [0.641, 9.053, 20.366], [6.464, 9.353, 20.71], [4.423, 3.878, 23.137], [8.194, 8.517, 18.348], [10.268, 2.847, 16.694], [1.778, 3.698, 20.84], [0.584, 9.121, 22.646], [8.555, 2.125, 22.84], [1.836, 2.125, 24.232], [2.981, 7.376, 24.662], [0.897, 5.616, 20.532], [5.836, 10.409, 14.921], [1.362, 7.296, 19.05], [4.498, 7.173, 21.01], [9.883, 3.295, 13.258], [5.213, 9.1, 19.258], [2.813, 6.32, 17.016], [4.49, 9.393, 15.972], [7.09, 4.888, 14.951], [0.98, 1.252, 16.05], [4.371, 0.566, 17.092], [3.001, 3.635, 17.792], [5.979, 8.499, 16.78], [1.332, 3.164, 13.796], [6.559, 2.681, 15.441], [0.034, 7.622, 16.53], [5.303, 6.43, 18.656], [4.622, 2.74, 16.583], [6.941, 7.21, 17.746], [2.053, 1.037, 14.54], [3.266, 3.5, 19.604], [0.548, 4.645, 16.388], [4.987, 5.034, 15.932], [9.44, 2.369, 14.891], [0.933, 6.231, 17.35], [4.133, 7.586, 15.222], [10.115, 3.136, 11.323]]}, "structure_after_r2SCAN": {"cell_angstrom": [10.5, 10.5, 30.0], "elements": "O O Si O O O O O O O Si O O O Si Si O O Si Si O O Si Si O O Si O Si Si O Si Si Si Si Si O Si Si O Si O Si O O O O O Si O O O O O O Si O O O O O O O Si O O Si O O O O O O Hf Hf Hf O O O Hf O O O O O Hf O O O Hf Hf Hf O O O Hf O O O O O Hf O O O O O O O Hf O O O O Hf O Hf O O Hf Hf O O O Hf O O O O O Hf O Hf Hf Hf Hf O Hf O O O Hf O Hf O O O Ta O O Ta Dy O O O O O O O O Dy Ta Ta Ta O O O Ta O O", "tags": "10100010110100101111011010000011100011111111101011110000100000100001011122112221211122111112122221211212212122121111121221112222222111121112222111111111111111111111111111", "positions_angstrom": [[8.52, 8.912, 10.169], [10.096, 2.97, 6.261], [1.256, 9.814, 11.623], [10.276, 7.886, 8.384], [8.275, 9.634, 7.74], [0.673, 5.413, 7.502], [8.198, 4.601, 10.645], [6.567, 9.819, 5.596], [1.095, 6.304, 9.963], [1.527, 0.504, 12.711], [7.968, 6.648, 6.61], [6.436, 5.966, 13.256], [10.433, 0.871, 7.805], [6.603, 4.826, 8.602], [6.462, 7.156, 12.215], [10.237, 1.318, 6.25], [3.029, 5.45, 14.542], [8.034, 10.561, 12.176], [4.206, 6.037, 15.536], [2.262, 5.51, 10.752], [8.426, 7.992, 5.754], [3.584, 2.208, 11.184], [4.894, 2.96, 11.798], [3.906, 7.888, 8.16], [3.519, 6.461, 11.041], [9.047, 0.356, 5.626], [1.273, 0.52, 8.636], [5.052, 3.951, 6.78], [8.095, 9.594, 6.128], [8.754, 8.41, 8.692], [5.614, 4.035, 10.851], [3.847, 8.042, 11.162], [3.058, 2.724, 9.746], [2.573, 0.771, 6.096], [4.541, 2.48, 7.231], [5.128, 10.182, 6.261], [2.526, 8.806, 11.728], [7.585, 1.573, 11.753], [8.715, 9.124, 11.744], [7.838, 8.022, 12.501], [6.703, 5.039, 10.201], [5.161, 8.179, 12.103], [2.743, 4.324, 13.442], [2.719, 4.294, 9.801], [1.83, 4.953, 12.217], [2.347, 10.496, 7.532], [4.218, 3.817, 12.988], [4.578, 6.407, 8.011], [9.103, 3.355, 10.158], [8.124, 2.023, 10.296], [6.511, 6.556, 10.682], [6.005, 1.796, 12.071], [7.896, 7.128, 8.179], [5.435, 1.147, 6.943], [3.135, 2.264, 6.435], [9.962, 4.317, 7.223], [3.358, 9.861, 14.794], [4.354, 2.448, 8.837], [2.32, 7.533, 7.921], [6.473, 6.124, 6.252], [8.878, 5.3, 6.5], [1.109, 0.936, 5.415], [4.11, 8.541, 9.631], [0.96, 6.769, 8.396], [9.624, 3.639, 8.67], [4.681, 8.892, 7.146], [5.628, 5.337, 7.403], [1.779, 1.958, 9.195], [3.78, 10.468, 5.337], [10.308, 9.153, 12.065], [3.777, 2.053, 14.83], [1.08, 10.165, 10.009], [6.585, 5.565, 22.588], [7.839, 2.063, 24.17], [7.902, 1.059, 14.808], [6.774, 2.017, 20.517], [9.308, 5.567, 22.775], [6.585, 2.063, 22.588], [6.547, 0.314, 24.544], [4.192, 7.398, 19.105], [6.546, 7.32, 24.544], [3.042, 1.536, 19.634], [5.496, 2.142, 18.923], [10.544, 3.858, 20.87], [1.293, 3.815, 24.536], [10.424, 7.315, 23.063], [0.776, 9.803, 18.556], [10.954, 7.266, 20.974], [7.836, 3.714, 20.307], [1.205, 2.037, 20.398], [10.203, 9.32, 17.075], [7.842, 9.062, 24.17], [8.019, 0.516, 20.25], [4.06, 2.066, 22.784], [6.588, 9.06, 22.586], [10.422, 3.815, 23.062], [1.293, 0.314, 24.537], [9.501, 4.836, 13.66], [9.309, 9.064, 22.776], [5.364, 3.84, 20.892], [8.311, 5.751, 18.884], [5.172, 7.318, 23.074], [11.019, 5.297, 18.751], [8.989, 7.313, 24.593], [3.734, 3.815, 24.596], [3.979, 8.827, 17.574], [6.546, 3.817, 24.545], [10.887, 2.463, 18.615], [8.987, 3.815, 24.588], [2.584, 9.064, 24.169], [3.514, 5.447, 19.69], [1.292, 7.315, 24.537], [5.458, 0.352, 20.928], [9.053, 0.12, 16.098], [6.839, 5.817, 20.446], [10.94, 0.269, 20.969], [9.369, 4.067, 19.052], [1.336, 5.559, 22.58], [8.324, 2.393, 12.949], [2.586, 5.563, 24.168], [7.841, 5.565, 24.169], [3.268, 9.163, 20.068], [9.034, 3.458, 17.191], [8.168, 6.231, 16.161], [10.423, 0.316, 23.064], [4.057, 9.068, 22.784], [3.733, 0.316, 24.599], [4.058, 5.567, 22.782], [1.332, 2.063, 22.582], [8.989, 0.314, 24.591], [5.174, 0.316, 23.075], [7.867, 7.454, 20.736], [4.43, 0.02, 18.981], [1.306, 8.988, 20.304], [7.106, 9.275, 20.609], [5.174, 3.817, 23.072], [8.824, 8.421, 18.112], [10.77, 2.763, 16.595], [2.46, 3.634, 20.782], [1.334, 9.06, 22.582], [9.306, 2.064, 22.775], [2.586, 2.064, 24.168], [3.732, 7.315, 24.597], [1.569, 5.555, 20.473], [6.305, 10.38, 14.89], [2.013, 7.221, 18.986], [5.227, 7.151, 20.94], [10.219, 3.298, 13.193], [5.866, 9.042, 19.141], [3.368, 6.248, 16.966], [4.993, 9.308, 15.913], [7.415, 4.811, 14.76], [1.328, 0.998, 15.986], [4.828, 0.501, 17.018], [3.586, 3.593, 17.774], [6.5, 8.375, 16.646], [1.642, 3.141, 13.835], [7.012, 2.646, 15.44], [0.619, 7.598, 16.448], [5.937, 6.354, 18.574], [5.066, 2.636, 16.478], [7.536, 7.119, 17.599], [2.423, 0.893, 14.482], [3.939, 3.436, 19.563], [1.066, 4.577, 16.365], [5.366, 4.932, 15.746], [9.847, 2.285, 14.778], [1.485, 6.194, 17.282], [4.6, 7.534, 15.108], [10.282, 3.146, 11.249]]}, "notes_on_the_results": {"known_limit": "Where our DFT code holds a lanthanide's 4f shell in the core, it uses pslibrary's PAW files with an added f projector. That projector was set by agreement with VASP, so a repeat in VASP isn't wholly independent. "}, "run_times": ["melt and quench of 2 cells with the learned potential PET-MAD, 64 runs (170 atoms): 2,599 to 6,915 s each on 4 vCPUs (AMD EPYC, Intel Xeon).", "r²SCAN relaxation in our DFT code, 128 runs (170 atoms): 125 to 1,267 s each on 16 vCPUs (AMD EPYC, Intel Xeon).", "HSE06 single point in our DFT code, 4 runs (170 atoms): 543 to 1,200 s each on 16 vCPUs (AMD EPYC, Intel Xeon)."]}